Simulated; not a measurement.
{"formula": "KNiCl3", "space_group": "P6_3cm", "property": "surface energy and band edges", "of": {"face": "(1 0 -1 0)", "termination": "Cl, with KNiCl at 1.65 Å beneath it as cut"}, "method": {"name": "r²SCAN+U (U = 2.4 eV on Ni) on a slab, with HSE06 for the band edges that are marked so", "program": "dft", "known_error": "Magnets with a gap are untested, and on ten faces of other crystals ionisation energies were on average 0.8 eV too low in r²SCAN and 0.4 eV off in HSE06, and up to 1.7 and 1.1 too low. No slab in those tests had a U."}, "notes": ["The slab was started in the crystal's magnetic order, and no other was tried at the face.", "The band edges are the crystal's own, and leave out the face's states in the gap.", "The moments are sizes, for each element's outermost atoms, however deep those lie. Each is within a sphere whose radius is about 0.4 of its atom's shortest bond, so a change in that bond at the face changes the value by that alone.", "The cut parts a slightly buckled plane of atoms, and a face that ends in the whole plane can have very different values.", "The cut breaks 17.0 K–Cl (3.29 to 3.43 Å) bonds per nm², for the two new faces together.", "With a U, the d or f electrons at a face may have several states, and no other was sought.", "The slab is bare and stoichiometric. A learned potential (PET-OMat) chose its cut and starting positions, from which r²SCAN+U relaxed it, with its middle held. A reconstruction may have been missed.", "The remaining notes are on the crystal's structure and ground state.", "In our tests on five chlorides and bromides, the gap in r²SCAN with a U was up to 1.5 eV too narrow.", "r²SCAN+U can choose the wrong magnetic order, or give one to a crystal that really has none."], "caution": "The crystal's structure or ground state is in some doubt; see the notes after the results.", "values": {"surface_energy_J_per_m2": 0.18, "ionisation_energy_eV": 7.43, "electron_affinity_eV": 4.03, "ionisation_energy_hse06_eV": 7.97, "electron_affinity_hse06_eV": 3.5, "gap_at_face_eV": 2.95, "filled_surface_states_above_valence_top_eV": 0.46, "tensile_surface_stress_averaged_over_directions_N_per_m": -0.1, "outer_atoms_move_out_from_slab_middle_A": {"Cl": -0.1}, "moment_within_spheres_of_topmost_atoms_μB": {"Ni": 1.67}, "their_moment_within_spheres_in_the_crystal_μB": {"Ni": 1.67}}, "structure": {"cell": {"a": 11.813, "c": 5.988}, "sites": [["K", "6c", 0.3355, 0, 0], ["Ni", "2a", 0, 0, 0.1587], ["Ni", "4b", "1/3", "2/3", 0.3157], ["Cl", "6c", 0.1604, 0, 0.4058], ["Cl", "12d", 0.1737, 0.5056, 0.5677]], "relaxed_in": "r²SCAN+U (U = 2.4 eV on Ni)", "starting_structure": "a measured one from the Crystallography Open Database", "slab": {"atoms": 60, "thickness_A": 20.5, "surface_cell": {"a": 5.99, "b": 11.81, "gamma": 90.0}}}, "ground_state": {"method": "r²SCAN+U", "program": "dft", "energy_above_hull_meV_per_atom": 0, "magnetic_order": "antiferromagnetic"}, "notes_on_the_results": {"notes": ["The remaining notes are on the crystal's structure and ground state.", "In rougher runs, whose k-points may differ, another magnetic order lies only 2.3 meV per Ni above the one that is given, and has a gap in r²SCAN+U that is about 0.3 eV narrower."]}, "run_times": {"this_property": ["The learned potential PET-OMat, first guess at the structure, which DFT may not use (30 atoms): 11 s on 4 vCPUs (AMD EPYC).", "The learned potential PET-OMat, screening and relaxations of candidate slabs, 4 runs: from 46 s (at most 96 atoms, 1 face) to 4.6 min (at most 96 atoms, 7 faces) on 16 vCPUs, summing to 12 min.", "r²SCAN+U relaxation in a fixed cell, 5 runs (spin-polarised, cell with vacuum): from 42 s (60 atoms, 3 k-points, 4 steps) to 4.9 min (90 atoms, 3 k-points, 4 steps) on 16 vCPUs, summing to 10 min.", "r²SCAN+U relaxation in a fixed cell (150 atoms, 3 k-points, spin-polarised, cell with vacuum, 6 steps): 10 min on 32 vCPUs (Intel Xeon).", "r²SCAN+U single point, 11 runs (spin-polarised): from 35 s (30 atoms, 20 k-points) to 4.3 min (90 atoms, 4 k-points, cell with vacuum) on 16 vCPUs, summing to 17 min.", "r²SCAN+U single point with band energies, 4 runs (spin-polarised): from 25 s (30 atoms, 16 k-points, bands at 1 k-point) to 22 min (150 atoms, 4 k-points, bands at 14 k-points, cell with vacuum) on 16 vCPUs (Intel Xeon), summing to 41 min.", "HSE06 single point (30 atoms, 16 k-points, spin-polarised): 82 s on 32 vCPUs (AMD EPYC).", "HSE06 single point, 2 runs (spin-polarised, cell with vacuum): 5.4 min (30 atoms, 6 k-points) and 8.4 min (60 atoms, 3 k-points) on 16 vCPUs (Intel Xeon).", "Together these used 31 vCPU-hours.", "These runs were for 3 cuts of its faces together."]}}